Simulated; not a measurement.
{"film": "amorphous Ga–Zn oxide (Ga:Zn = 1:5)", "defect": "one added H", "method": "Plane-wave PAW DFT in VASP 6.6.1, with the potentials In_d, Ga_d_GW, Zn, O and H, at 450 eV, in a periodic amorphous cell of about 72 metal atoms, made self-consistent at the one k-point (¼, ¼, ¼). Each run begins with a rough one in PBEsol, which in a charged cell gives a BRMIX warning, as it starts from neutral atoms. Every run is a single point at a structure that r²SCAN relaxed in our DFT code, in a cell that a learned potential had quenched. A defect's structure is a minimum from a search about one site. It needn't be the lowest there, nor its charge the stable one. The cell has one defect for about 100 O, and a uniform background cancels any charge. Its O are matched to the perfect film's by the least movement, which also names any vacant site, and a distance from the defect is from the nearest of that site and its H. r²SCAN and LAK are meta-GGAs, and HSE06 is a screened hybrid. A shift is a core electron's binding energy, as XPS sees it, less its element's mean in the perfect cell. An initial-state shift has no hole, and is that of the depth of r²SCAN's 1s level, for the metals too. A shift with the hole comes from the cost in total energy of taking an electron from one atom's O 1s, In 3d, Ga 2p or Zn 2p shell and out of the cell, while the valence electrons relax, without spin, and the atoms and the other core electrons are held. That cost less the 1s level's depth is set against its mean over eight O, or two atoms of that metal, drawn at random from the perfect cell, and the difference is added to the initial-state shift. A defect's cell is aligned with the perfect one on the levels of the half of the atoms that lie furthest from the defect. The atoms described are any hydroxyl's O, the nearest metal to any H on metal and, where electrons are trapped, the nearby metal or pair of metals whose spheres gain most s electrons in r²SCAN. Beside an H, those must also match the metals that hold the electrons in our DFT code. If that leaves no O or no metal, the most changed one is added, which is that within 4 Å whose 1s level the defect moves most, up or down. In, Ga and Zn count as bonded to O within 2.65, 2.35 and 2.5 Å, and to H within 2.45, 2.2 and 2.25, and H to O within 1.3.", "film's_making": "The film is modelled by 7 cubic, periodic and stoichiometric cells of 150 atoms, with no surface and no hydrogen of their own. A learned potential cooled each from a melt, at 30 K/ps from 1,900 to 700 K, at no pressure. Most compositions were cooled more slowly, but those like this one then tend to crystallise. 1 more of this film's cells was dropped for beginning to crystallise. r²SCAN relaxed the cells to zero pressure, though a cube keeps a shear stress of about 1 GPa, and aged them: it put a vacancy (neutral, and +2) or a proton at each O, or a hydride beside each metal atom, relaxed, undid that and relaxed again, and kept any form that was over 0.04 eV lower with no O–O or metal–metal bond. A wider search can still find lower ones. A sputtered or ALD film isn't made so, and its structure may differ.", "known_errors": "An initial-state shift can have the wrong sign beside a defect: in our first 450 or so defects, r²SCAN's hole added 0.4 to 1.0 eV at a hydroxyl, and took 0.3 to 1.0 eV from a metal with trapped electrons, 0.2 ± 0.1 from a hydride's metal and 0.1 ± 0.2 from an O beside a vacancy. Beside a charged defect that was alone, with no free carriers, the shifts would be roughly 0.2 eV higher for each positive charge and lower for each negative one, which can be 100% of them, and that isn't added. The few drawn atoms leave the zero of the shifts with a hole unsure by about 0.04 eV, or 8% of a shift of 0.5 eV. In five defects' cells, a cutoff of 600 eV or four k-points moved r²SCAN's shifts by at most 0.01 eV, or 2% of their mean size. Between gases, such shifts were within about 5% of those of PySCF with all electrons, though each metal had only two or three gases. No larger cell was tried, and no second code has repeated a film.", "lab_check": "Against hydroxyls' measured O 1s shifts in eight crystalline hydroxides and oxyhydroxides, r²SCAN's were 14% (0.16 eV) off on average, mostly too small, which passes our bar of 25%. LAK's and HSE06's were 12% off. In amorphous InGaZnO₄, ZnGa₂O₄ and ZnAl₂O₄, seven separations of O 1s from a metal's line, less the same in that metal's own oxide, were 92% (0.23 eV) off in r²SCAN, which misses that bar, though the sources themselves scatter by 0.1 to 0.3 eV. The shifts of metal–metal bonds in GaSe and InSe had the right sign and were 33% too small, but are too few for a test. No shift at a vacancy or a hydride was checked.", "series": "XPS shifts: added H atoms in amorphous Ga–Zn oxide (Ga:Zn = 1:5)", "cell": {"name": "cell 2, site 142", "atoms_with_no_defect": "Ga12 Zn60 O78", "side_Å": 12.43, "film's_density_g/cm³": 5.27}, "charge": "−1", "hydrogen_is": "H on metal", "atoms_within_4_Å_of_the_defect_or_described_below,_by_their_numbers_in_this_cell,_xyz_in_Å": "H 150: 0.00 0.00 0.00; Zn 65: 0.93 -0.15 1.42; Zn 60: -1.48 0.45 -0.83; Zn 31: -1.75 -0.91 1.67; O 95: -0.88 2.02 -1.73; O 92: 1.89 -1.87 0.96; O 137: -2.73 0.40 0.63; O 76: -0.92 -2.61 0.98; O 120: -0.33 -0.43 2.93; O 81: 1.81 1.55 1.84; O 125: -2.31 -1.23 -1.60; O 143: 2.05 2.20 -1.13; Zn 19: -1.33 -2.82 -1.00; Zn 26: 2.88 -1.49 -0.76; O 78: 2.06 -0.77 -2.50; Ga 5: 0.47 3.12 -1.16; Zn 38: 1.96 1.06 -2.61; Zn 56: 3.11 1.60 0.36; Zn 36: 0.49 -1.61 -3.20; Ga 4: 0.79 -3.33 1.34; O 102: 0.19 -3.14 -1.98; Zn 16: 0.71 3.12 2.02; O 113: 3.92 -0.20 0.35", "about_this_form": ["This form came from a search for H on metal, which usually isn't the lowest at this charge: in r²SCAN a hydroxyl beside a metal–metal bond is often lower."], "atoms": [{"line": "O 1s of atom 120", "is": "the most changed O within 4 Å", "neighbours_(and_how_many_O_each_metal_has)": "Zn at 1.96 Å (4 O), Zn at 1.97 Å (4 O), Zn at 1.99 Å (3 O), Zn at 2.02 Å (5 O)", "from_the_defect_Å": 2.98, "in_the_perfect_film": "Zn at 1.95 Å (4 O), Zn at 1.96 Å (4 O), Zn at 1.98 Å (4 O), Zn at 2.04 Å (4 O)", "moved_from_there_Å": 0.08, "initial-state_shift_in_r²SCAN_eV": 0.05, "of_which_the_change_from_the_perfect_film_eV": -0.21, "shift_with_the_hole_eV": {"r²SCAN": -0.05, "LAK": -0.05, "HSE06": -0.07}}, {"line": "Zn 2p of atom 65", "is": "the nearest metal to an H on metal", "neighbours": "O at 1.96, 1.99 and 2.02 Å; H at 1.70 Å; nearest metal Zn at 2.80 Å", "from_the_defect_Å": 1.7, "in_the_perfect_film": "O at 1.95, 1.95, 1.96 and 2.08 Å; nearest metal Zn at 2.78 Å", "moved_from_there_Å": 0.8, "initial-state_shift_in_r²SCAN_eV": 0.42, "of_which_the_change_from_the_perfect_film_eV": 0.24, "shift_with_the_hole_eV": {"r²SCAN": 0.13, "LAK": 0.14, "HSE06": 0.07}}], "other_atoms_within_4_Å": {"columns": "the atom (and its neighbours), its distance from the defect in Å, its initial-state shift in r²SCAN, and the change in that from the perfect film, in eV", "rows": ["Zn 60 (3 O and 1 H, was 4 O) 1.76 0.24 0.33", "Zn 31 (4 O) 2.58 0.30 0.01", "O 95 (GaZn2) 2.80 -0.16 0.04", "O 92 (GaZn3) 2.83 0.21 0.02", "O 137 (GaZn2) 2.83 -0.41 -0.20", "O 76 (GaZn3) 2.94 0.33 -0.10", "O 81 (Zn4) 3.02 0.08 -0.03", "O 125 (Zn4) 3.07 0.08 -0.09", "O 143 (GaZn2) 3.21 -0.13 0.04", "Zn 19 (4 O) 3.27 -0.07 -0.03", "Zn 26 (4 O) 3.33 0.07 0.01", "O 78 (Zn4) 3.33 0.43 0.02", "Ga 5 (4 O) 3.36 0.00 0.02", "Zn 38 (3 O) 3.43 0.74 0.09", "Zn 56 (4 O) 3.51 -0.49 -0.03", "Zn 36 (4 O) 3.61 0.16 -0.02", "Ga 4 (4 O) 3.68 0.01 -0.01", "O 102 (GaZn2) 3.72 -0.20 -0.02", "Zn 16 (4 O) 3.78 0.04 0.02", "O 113 (Zn4) 3.94 -0.23 -0.12"]}, "initial-state_shifts_in_r²SCAN_of_the_cell's_78_O": {"mean_change_from_the_perfect_film_of_the_11_within_4_Å_eV": -0.06, "greatest_eV": {"here": 0.64, "at_the_same_sites_in_the_perfect_film": 0.72}, "number_over_+0.8_eV": {"here": 0, "at_the_same_sites_in_the_perfect_film": 0}}, "rough_addition_to_the_shifts_beside_the_defect_if_it_were_alone,_with_no_background_or_free_carriers,_as_a_point_charge_in_the_film's_calculated_static_permittivity_eV": -0.24, "mean_seconds_for_one_hole_on_16_vCPUs,_with_the_last_two_starting_from_r²SCAN's_orbitals": {"the start in PBEsol": 223, "r²SCAN": 246, "LAK": 288, "HSE06": 2057}, "run_times": ["r²SCAN ground state, with core levels and field gradients, in VASP, 2 runs (150 to 151 atoms): 492 to 541 s each on 16 vCPUs (AMD EPYC).", "single points with a core hole in r²SCAN, then LAK, then HSE06, in VASP, 2 runs (151 atoms): 2,637 to 2,995 s each on 16 vCPUs (AMD EPYC).", "LAK ground state, with core levels and field gradients, in VASP (151 atoms): 460 s on 16 vCPUs (AMD EPYC).", "HSE06 ground state, with core levels and field gradients, in VASP (151 atoms): 4,053 s on 16 vCPUs (AMD EPYC)."]}